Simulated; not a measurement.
{"formula": "BaSr2", "space_group": "Immm", "property": "magnetic moments under pressure", "method": {"name": "r²SCAN, from cells of slightly less and more volume with the shape and atoms relaxed, at 0 K", "program": "dft", "known_error": "In our tests of r²SCAN on three strongly magnetic metals, the net moment's fall with pressure was within 12% of the measured one in two of them, but three times too small in YFe₂, and in 29 crystals whose d ln m/d ln V was 1 or more, another meta-GGA found no magnetic order in half, and typically differed by a factor of two in the rest."}, "caution": "The crystal's structure or ground state is in some doubt; see the notes after the results.", "structure": {"cell": {"a": 4.37, "b": 6.321, "c": 13.098}, "sites": [["Ba", "2a", 0, 0, 0], ["Sr", "4i", 0, 0, 0.3318]], "relaxed_in": "r²SCAN", "starting_structure": "a calculated one from the Alexandria database"}, "values": {"log_moment_slope_with_log_volume": 0.55, "hydrostatic_bulk_modulus_GPa": 10.3}, "ground_state": {"method": "r²SCAN", "program": "dft", "energy_above_hull_meV_per_atom": 14, "magnetic_order": "antiferromagnetic"}, "notes_on_the_results": {"notes": ["With 2% less and more volume (steps of 0.02 in ln V), and the shape and atoms relaxed, in the same magnetic order, the pressure changes by +0.21 and −0.20 GPa, which is a bulk modulus of 10.3 GPa. Each 1% of volume changes a by 0.35%, b by 0.29% and c by 0.36%.", "The integral of the spin density's size, which is 0.52 μB per atom, changes by −1.06% when squeezed and by +1.14% when stretched, so d ln m/d ln V is 0.55.", "The remaining notes are on the crystal's structure and ground state.", "Another structure of this formula, one built by analogy in space group C2/m, lies 10 meV per atom below the crystal.", "Only some starts reach its moments, and DFT often gives such a metal moments that the real one lacks, so this one's may not be real.", "In its magnetic order, a distortion strains the crystal by up to 0.4%, which is averaged out in the structure that is given."]}, "run_times": {"this_property": ["r²SCAN relaxation in a fixed cell, 9 runs (6 atoms, 288 k-points, spin-polarised): from 21 s to 28 s (both of those: 1 step) on 16 vCPUs (AMD EPYC), summing to 3.9 min."]}}